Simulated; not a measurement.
{"fragment": "WOCl3", "formula": "WOCl3", "face": "W(110)", "about": "Part of a network of reactions for the thermal atomic layer deposition of W on itself. The slab was cut from the crystal at rev-vdW-DF2's lattice (a = 3.172 Å), and is 6.7 Å thick, with its lowest 50% of atoms held. In rev-vdW-DF2's tests of this slab with Cl, CO and an adatom, a finer k-mesh than the energies' moved an energy of adsorption by up to 0.04 eV (2.1%), a wider cell (where the site was the same) by 0.010 eV (0.5%), and more held layers by 0.02 eV (0.8%), where the percentages are of those energies' mean size.", "method": "Plane-wave PAW DFT. rev-vdW-DF2 made the structures and vibrations, from starts that learned potentials proposed, and r²SCAN+rVV10, optB88-vdW and RPBE are single points on those structures. optB88-vdW is close kin to rev-vdW-DF2, so their agreement shows little, and RPBE has no dispersion, so it binds large fragments too weakly. A star marks what is adsorbed. Each fragment is alone in its cell on a clean face, where a film that grows is crowded and rough. Energies are electronic, with no zero-point energy unless they say so. The slab is W64, with its lowest 32 atoms held, in a cell of 1.14 nm² by 25 Å, with a dipole correction. Its k-mesh is 3×3 for structures and 3×3 for energies, which are extrapolated from a Gaussian smearing of 0.2 eV. Each energy had a search for lower electronic states. rev-vdW-DF2's also tested for a magnet, and the other methods have spin only where it found one. Free molecules and solids were relaxed in rev-vdW-DF2 too, in cells and meshes of their own, and each method has one cutoff for them and the slab. Atoms count as bonded within 1.22 times the sum of their covalent radii plus 0.1 Å, and hollows of different stacking aren't told apart. Wavenumbers are with the slab held still, so by the reduced mass the stretch of a bond to one of its atoms is too low, by up to about half where that atom is much the lighter.", "search": "The learned potential PET-MAD relaxed 112 starts, which were made by docking it at random sites. It then tried 96 changes to the lowest. Another learned potential relaxed 144 more starts. DFT relaxed 5 of the proposed structures.", "known_errors": ["Against 9 binding energies of H, O and small molecules on Ru, Rh and Ir, derived from measurements, the mean absolute error was 0.33 eV (29% of the mean size) in rev-vdW-DF2, 0.49 (43%) in r²SCAN+rVV10, 0.33 (29%) in optB88-vdW and 0.29 (25%) in RPBE. In rev-vdW-DF2, all of them were too strong. RPBE's error is mostly that of NH₃ and two alkanes, which it binds too weakly or not at all. In rev-vdW-DF2, 7 differences between them of over 0.2 eV (0.61 on average) were 25% off, and 100% had the right sign. So rev-vdW-DF2 missed our pass mark (0.2 eV and 25%, with differences under 50% off and 85% right in sign). Trends between faces are barely tested. No measured case had a halogen, a precursor or a large ligand, or was on Mo or a compound.", "In all 26 whole reactions that were checked against tabulated enthalpies (of metal halides, carbonyls and RuO₄), all four methods put the way from the gaseous precursor to the film too far uphill, by a mean 1.6 to 1.9 eV a molecule (47% to 57% of the mean size). Their spread doesn't show this error, and how it's shared among the steps is unknown.", "A random 75 early fragments were searched again, about three times as hard and from another seed. In rev-vdW-DF2 that found a state over 0.1 eV lower (3% of a mean formation energy) in 6 of them, by at most 0.8 eV. The larger ones among them had had about 50 to 65 starts on PET-MAD, where later ones have 112."], "first_starts_that_became_something_else_on_PET-MAD": {"WOCl2* + Cl*": 31, "WOCl* + 2 Cl*": 15, "WCl3* + O*": 1}, "adsorption_energy_eV": {"reaction": "WOCl3(g) → WOCl3*", "unpaired_electrons_in_the_gas": 1, "rev-vdW-DF2": -5.07, "r²SCAN+rVV10": -5.44, "optB88-vdW": -5.01, "RPBE": -3.43, "range": "2.01 eV, 42% of their mean size (0.43 eV without RPBE)", "signs": "agree"}, "formation_energy_eV": {"reaction": "W(solid) + 3 HCl(g) + H2O(g) → WOCl3* + 2.5 H2(g)", "rev-vdW-DF2": -5.3, "r²SCAN+rVV10": -5.63, "optB88-vdW": -5.59, "RPBE": -3.85, "range": "1.78 eV, 35% of their mean size (0.33 eV without RPBE)", "signs": "agree"}, "desorption": {"about": "Whole, by detailed balance with an ideal gas, assuming that every collision sticks with no barrier, on 15 sites a nm². It may react sooner. The adsorbate's atoms vibrate harmonically on a rigid slab, with imaginary modes and those under 50 cm⁻¹ raised to that, which understates the entropy of what is loosely bound.", "°C": [200, 300, 400], "rev-vdW-DF2_zero_point_change_on_adsorbing_eV": 0.03, "free_energy_of_adsorption_at_10_Pa_eV": {"rev-vdW-DF2": [-3.52, -3.21, -2.9], "r²SCAN+rVV10": [-3.89, -3.58, -3.28], "optB88-vdW": [-3.46, -3.15, -2.85], "RPBE": [-1.88, -1.57, -1.27]}, "log10_rate_constant_per_s": {"rev-vdW-DF2": [-33.8, -24.6, -18.1], "r²SCAN+rVV10": [-37.8, -27.9, -20.9], "optB88-vdW": [-33.2, -24.1, -17.7], "RPBE": [-16.4, -10.2, -5.9], "range": [21.4, 17.7, 15.0], "range_without_RPBE": [4.6, 3.8, 3.2]}}, "in_rev-vdW-DF2": {"bonded": "W to 4 W; Cl to 1 W (×2); O to 1 W", "bonds_to_the_slab_Å": {"W1–W(s)": [2.6, 2.88, 3.12, 3.12], "Cl3–W(s)": [2.49], "Cl4–W(s)": [2.49], "O5–W(s)": [1.97]}, "own_bonds_Å": {"W1–Cl2": 2.3, "W1–Cl3": 2.43, "W1–Cl4": 2.43, "W1–O5": 1.88}, "bader_charge_e": -1.23, "bader_charges_e": {"W1": 1.36, "Cl2": -0.52, "Cl3": -0.54, "Cl4": -0.54, "O5": -0.99}, "work_function_eV": {"clean": 5.02, "with_it": 5.22}, "d_band_centre_of_the_bonded_atoms_when_clean_eV": 0.0, "largest_move_of_a_slab_atom_Å": 0.15, "wavenumbers_cm-1": "46 61 73 83 127 132 155 207 217 248 278 284 355 473 633", "poses_and_their_eV_above_it_on_the_structures_mesh": [["W to 4 W; Cl to 1 W (×2); O to 1 W", 0.0], ["W to 4 W; Cl to 1 W (×2); Cl to 2 W; O to 1 W", 0.21], ["W to 4 W; Cl to 1 W (×3); O to 1 W", 0.22], ["W to 4 W; Cl to 1 W (×3); O to 1 W", 0.24], ["W to 3 W; Cl to 3 W; Cl to 2 W; Cl to 1 W; O to 1 W", 0.39]], "structure_Å": "W1 0.00 0.00 2.25; Cl2 -0.93 -1.32 3.90; Cl3 -1.86 1.54 2.57; Cl4 2.07 -1.24 2.57; O5 1.08 1.53 2.10; W(s) 1.12 1.59 0.14; W(s) 1.98 -1.07 0.09; W(s) -1.67 1.51 0.09; W(s) -0.77 -1.09 0.03"}, "run_times": ["a search for a fragment's poses with the learned potential PET-MAD (69 atoms): 481 s on 16 vCPUs (Intel Xeon).", "relaxations with a learned potential, and not DFT (69 atoms): 17 s on one shared H100.", "rev-vdW-DF2 relaxation of a slab, 6 runs (64 to 69 atoms): 78 to 744 s each on 16 vCPUs (AMD EPYC, Intel Xeon).", "rev-vdW-DF2 single point on a slab, with a search for lower electronic states, 3 runs (64 to 69 atoms): 122 to 651 s each on 16 vCPUs (AMD EPYC, Intel Xeon).", "r²SCAN+rVV10 single point on a slab, with a search for lower electronic states, 2 runs (64 to 69 atoms): 151 to 228 s each on 16 vCPUs (AMD EPYC).", "optB88-vdW single point on a slab, with a search for lower electronic states, 2 runs (64 to 69 atoms): 45 to 93 s each on 16 vCPUs (AMD EPYC, Intel Xeon).", "RPBE single point on a slab, with a search for lower electronic states, 2 runs (64 to 69 atoms): 29 to 160 s each on 16 vCPUs (AMD EPYC, Intel Xeon).", "rev-vdW-DF2 force constants of an adsorbate by finite differences in the DFT code (69 atoms): 755 s on 16 vCPUs (AMD EPYC)."]}